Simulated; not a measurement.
{"material": "amorphous Al₀.₆Si₀.₄O₁.₂₄N₀.₃₁ on GaN", "family": "amorphous insulators on GaN and silicon carbide", "design": {"channel": "GaN", "host": "Al", "guest": "Si", "share": 0.4, "nitrogen": 0.2}, "what": "band alignment of amorphous Al₀.₆Si₀.₄O₁.₂₄N₀.₃₁ on GaN(0001)", "method": "The line-up is the mean of 10 stacks in r²SCAN, and the insulator's edges are the median of 6 vibrating cells in dielectric-dependent PBE0. All were quenched with the learned potential PET-MAD. The channel's edges are HSE06's, with spin–orbit coupling. The code is our DFT code, but for the channel's lattice and spin–orbit shift and the permittivity, which are VASP's. The interfaces are abrupt, with no interlayer. A stack has a gap if r²SCAN gives it over 0.3 eV at its one k-point. The others are averaged in, and the barriers are unsound if they are the majority. The optical permittivity is from r²SCAN in VASP.", "check_against_measurements": {"summary": "Barriers for holes were compared with 18 photoemission values from three groups, mostly of simple oxides on GaN. A change of insulator within one group's values was 0.63 eV off, against 1.03 eV for predicting no change, but among the metal oxides alone it was hardly better than predicting no change. Barriers for electrons failed the same check (1.6 eV off, no better than no change), and oxynitrides, the interface's own dipole and the other properties are unchecked.", "properties": {"barrier for holes": {"bar": "missed, with an error in a change of 0.63 eV, where 0.5 was allowed and predicting no change gives 1.03", "least_change_taken_as_resolved": "0.65 eV"}}, "failed": {"barrier for electrons": "an error in a change of 1.63 eV, against a bar of 0.50 and 1.60 for predicting no change"}}, "known_limit": "Against 12 measured cases on GaN and SiC, ten of this method's conduction edges were within about 0.8 eV, as often high as low. MgO's was about 3 eV too low, and that of an oxide of Al and Ti 1.5 eV too high. So a change in the barrier for electrons between insulators was no better than predicting none.", "caveats": ["By our own rule, a cell is partly crystallised if its cations' strongest Bragg peak is over half a perfect crystal's. Glassy ones have 0.15 to 0.4 of it, and some lie between.", "The hybrid's gaps of these glasses can miss those of real films by about 2 eV either way. Silica's is 9.9 eV against a measured 8.9 (Afanas'ev and Stesmans, 2000), and MgO's barriers on GaN are 2.3 eV for holes and 0.1 for electrons, against a measured 1.2 and 2.8 (Supardan and colleagues, 2019)."], "against_photoemission": "This very pair wasn't compared. In the check's Al₂O₃ on GaN, the insulator's conduction edge over the channel's valence edge is 0.13 eV above the median of 3 series of measurements (whose values span 0.8 eV), and the barrier for holes is within 0.1 eV of the median of 2 series of measurements (whose values span 0.8 eV). In the check's Al₀.₆₄Ti₀.₃₆O₁.₆₈ on GaN, the insulator's conduction edge over the channel's valence edge is 1.55 eV above one group's measured value, and the barrier for holes is 0.66 eV above one group's measured value. Nitrogen moves the valence edge, and this design may miss by another amount.", "percent_of_stacks_with_a_gap": 80.0, "channel_gap_ev": 3.154, "values": {"electron_barrier_ev": 2.971, "hole_barrier_ev": 0.547, "insulator_gap_ev": 6.672, "density_g_cm3": 2.579, "optical_permittivity": 2.628}, "standard_errors_of_sampling": {"electron_barrier_ev": 0.193, "hole_barrier_ev": 0.198, "insulator_gap_ev": 0.209, "density_g_cm3": 0.046, "optical_permittivity": 0.035}, "partly_crystallised_but_counted_with_the_rest": {"stacks": "0 of 10", "cells_of_the_glass": "0 of 6"}, "definitions": "The barrier for holes is the channel's valence edge less the insulator's, and that for electrons is the insulator's conduction edge less the channel's. By our own rule, the glass's valence edge passes over one filled level for every 20 anions, which in oxides usually puts it 0.2 to 0.7 eV under the highest, and with nitrogen can put it further. Its conduction edge passes over up to as many empty levels that are spread over fewer than ten atoms.", "run_times": ["r²SCAN and HSE06 on the channel's crystal in our DFT code (4 atoms): 11 s on 16 vCPUs (Intel Xeon).", "melt, quench and vibrations of the glass with PET-MAD, 6 runs (122 atoms): 1,473 to 1,569 s each on 4 vCPUs (Intel Xeon).", "r²SCAN relaxation of the glass in our DFT code, 6 runs (122 atoms): 117 to 403 s each on 16 vCPUs (AMD EPYC, Intel Xeon).", "levels of the glass in our DFT code, once with HSE06 and twice with dielectric-dependent PBE0, 6 runs (122 atoms): 204 to 504 s each on 16 vCPUs (Intel Xeon).", "melt and quench of the insulator on the channel with PET-MAD, 10 runs (311 atoms): 795 to 2,153 s each on 16 vCPUs (AMD EPYC, Intel Xeon).", "r²SCAN relaxation of the stack in our DFT code, 10 runs (401 atoms): 369 to 894 s each on 16 vCPUs (AMD EPYC, Intel Xeon)."]}